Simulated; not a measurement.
{"formula": "Mg3TeO6", "space_group": "R-3", "property": "spin–orbit splittings at the band edges", "method": {"name": "r²SCAN with spin–orbit coupling", "program": "dft", "known_error": "In our tests on 11 semiconductors with no atom heavier than tellurium, r²SCAN's split-off energies were typically 5% under the measured ones (in Carrier and Wei, arXiv:cond-mat/0403409), while its gaps are usually too narrow, and its spin splittings have had only one test against measurement (Sakano et al., arXiv:1205.3005)."}, "notes": ["The bands, and so the gap, were made self-consistent with spin–orbit coupling, with no atom moved.", "The crystal has an inversion, which with time reversal keeps every level twofold, so no band's spins are split.", "Coordinates of k are in the reciprocal axes of the conventional cell.", "The remaining notes are on the crystal's structure and ground state.", "The gap in r²SCAN is typically 20 to 30% too narrow, by our tests."], "caution": "The crystal's structure or ground state is in some doubt; see the notes after the results.", "values": {"r²SCAN_gap_without_the_coupling_eV": 4.0, "r²SCAN_gap_with_the_coupling_eV": 4.0, "valence_top_at": "zone-boundary point k = (0.5, 0.5, 0)", "conduction_bottom_at": "Γ", "valence_spin_splitting_meV": 0, "valence_spin_splitting_coefficient_α_eV_Å": 0, "conduction_spin_splitting_meV": 0, "conduction_spin_splitting_coefficient_α_eV_Å": 0}, "structure": {"cell": {"a": 8.6, "c": 10.322}, "sites": [["Mg", "18f", 0.0404, 0.2653, 0.2111], ["Te", "3a", 0, 0, 0], ["Te", "3b", 0, 0, 0.5], ["O", "18f", 0.025, 0.1857, 0.8844], ["O", "18f", 0.0291, 0.2017, 0.4006]], "relaxed_in": "r²SCAN", "starting_structure": "a calculated one from the Materials Project"}, "ground_state": {"method": "r²SCAN", "program": "dft", "energy_above_hull_meV_per_atom": 0, "magnetic_order": "none"}, "notes_on_the_results": {"notes": ["Without the coupling, neither edge is a threefold level that lies clear of the other bands, so no split-off energy is given.", "The remaining notes are on the crystal's structure and ground state.", "Learned potentials relaxed some other structures of this formula and put them higher, and DFT didn't calculate them, so one may still be lower."]}, "run_times": {"this_property": ["r²SCAN+SOC single point with band energies (20 atoms, 54 k-points, with a search for the band edges): 2.9 min on 16 vCPUs (AMD EPYC)."]}}